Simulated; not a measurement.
{"formula": "FeAl2", "space_group": "Fd-3m", "property": "magnetic moments under pressure", "method": {"name": "r²SCAN, from cells of slightly less and more volume with the shape and atoms relaxed, at 0 K", "program": "dft", "known_error": "In our tests of r²SCAN on three strongly magnetic metals, the net moment's fall with pressure was within 12% of the measured one in two of them, but three times too small in YFe₂, and in 29 crystals whose d ln m/d ln V was 1 or more, another meta-GGA found no magnetic order in half, and typically differed by a factor of two in the rest."}, "notes": ["The remaining notes are on the crystal's structure and ground state.", "r²SCAN puts the magnetic metals Cr, Fe and Co too low in energy beside many of their compounds, so one that has been made can seem unstable, most of all where that element is among its competing phases.", "r²SCAN can give a metal moments that are too large, or that the real one lacks, and can choose the wrong order."], "structure": {"origin_choice": 2, "cell": {"a": 10.94}, "sites": [["Fe", "32e", 0.217, 0.217, 0.217], ["Al", "16c", 0, 0, 0], ["Al", "48f", 0.4248, 0.125, 0.125]], "relaxed_in": "r²SCAN", "starting_structure": "a calculated one from the Open Quantum Materials Database"}, "values": {"log_moment_slope_with_log_volume": 2.04, "hydrostatic_bulk_modulus_GPa": 115}, "ground_state": {"method": "r²SCAN", "program": "dft", "energy_above_hull_meV_per_atom": 69, "magnetic_order": "antiferromagnetic"}, "notes_on_the_results": {"notes": ["With 2% less and more volume (steps of 0.02 in ln V), and the shape and atoms relaxed, in the same magnetic order, the pressure changes by +2.42 and −2.19 GPa, which is a bulk modulus of 115 GPa.", "The integral of the spin density's size, which is 0.75 μB per atom, changes by −4.12% when squeezed and by +4.05% when stretched, so d ln m/d ln V is 2.04.", "The remaining notes are on the crystal's structure and ground state.", "The crystal lies 69 meV per atom above another structure of this formula, one built by analogy with a form of RuAl₂, in space group I4/mmm."]}, "run_times": {"this_property": ["r²SCAN relaxation in a fixed cell, 3 runs (24 atoms, 7×7×7 k-mesh, spin-polarised): from 24 s (1 step) to 80 s (4 steps) on 16 vCPUs (Intel Xeon), summing to 2.8 min."]}}